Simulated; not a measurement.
{"formula": "RbBiCuCl6", "space_group": "C2", "property": "magnetic ground state among collinear orders", "method": {"name": "r²SCAN+U+rVV10 (U = 3 eV on Cu)", "program": "dft", "known_error": "It can choose the wrong order, or give one to a crystal that really has none, and on three antiferromagnets of divalent Cu in our tests, r²SCAN with a U made the strongest coupling 1.3 to 1.9 times the measured one. Its competing phases and elements may have used any of our builds. Put on one zero, their energies agreed within 0.13 meV per atom in nine of ten, but about one magnetic run in fifty ended in another state."}, "notes": ["The moments are spins alone, and a site's is that within a sphere whose radius is about 0.4 of its atom's shortest bond.", "A label such as Cl1 counts that element's sites, in the structure's order.", "The values with spin–orbit coupling rest on a further run, with no atom moved and the spins started along c. All the others leave it out.", "In our tests on five chlorides and bromides, the gap in r²SCAN with a U was up to 1.5 eV too narrow.", "Where Cu is beyond divalent, the gap and the moments can be false: r²SCAN with a U gave both to LaCuO₃, whose films are paramagnetic metals (Wang et al., arXiv:2504.07369, 2025)."], "caution": "Some of these results are doubtful; see the notes after them.", "values": {"magnetic_order": "ferromagnetic", "kind_of_order_is_decided_in_this_method": false, "net_moment_μB_per_formula_unit": 1.0, "magnetisation_T": 0.042, "site_moments_μB": {"Cu": 0.61, "Cl1": 0.08, "Cl2": 0.07}, "with_spin_orbit": {"sizes_of_spin_moments_μB": {"Cu": 0.61}, "net_spin_moment_μB_per_formula_unit": 1.0}, "without_it_on_the_same_k_points": {"sizes_of_spin_moments_μB": {"Cu": 0.61}, "net_spin_moment_μB_per_formula_unit": 1.0}, "list_of_orders": [{"order": "spins opposed in all of the Cu–Cu pairs at 6.62 Å and all at 7.04 Å", "energy_meV_per_magnetic_atom": -0.2}, {"order": "spins opposed in half of the Cu–Cu pairs at 6.62 Å and none at 7.04 Å", "energy_meV_per_magnetic_atom": -0.1}, {"order": "spins opposed in none of the Cu–Cu pairs at 6.62 Å and all at 7.04 Å", "energy_meV_per_magnetic_atom": -0.1}, {"order": "spins opposed in half of the Cu–Cu pairs at 6.62 Å and all at 7.04 Å", "energy_meV_per_magnetic_atom": -0.1}, {"order": "parallel spins", "energy_meV_per_magnetic_atom": 0}]}, "structure": {"cell": {"a": 6.992, "b": 11.233, "c": 7.036, "beta": 94.94}, "sites": [["Rb", "2a", 0, 0, 0], ["Bi", "2b", 0, 0.6572, 0.5], ["Cu", "2b", 0, 0.3125, 0.5], ["Cl", "4c", 0.1268, 0.4551, 0.7075], ["Cl", "4c", 0.1688, 0.1685, 0.6816], ["Cl", "4c", 0.1937, 0.7962, 0.7464]], "relaxed_in": "r²SCAN+U+rVV10 (U = 3 eV on Cu)", "starting_structure": "a calculated one from the Alexandria database"}, "ground_state": {"method": "r²SCAN+U+rVV10", "program": "dft", "energy_above_hull_meV_per_atom": 53}, "notes_on_the_results": {"notes": ["By their coarse meshes of k-points, the list's energies can be several meV off.", "The lowest orders that were compared lie within 1 meV per magnetic atom of each other, so in this method the crystal would order only below about 10 K, if at all, unless other pairs of spins couple more strongly.", "The magnetic order is undecided, since the lowest states are too close to rank with confidence. One of them has opposed spins and no net moment, and the values are for another.", "No state is clearly lower than this one, of those found from seven collinear starts. The list's distances and energies, per Cu, are from rougher runs with fewer k-points, on the structure relaxed from parallel spins. With the full k-points, and relaxed only where that promised a gain, the best other state lies 0.2 meV per Cu lower. That is so slight that parallel spins are shown by convention. The gap depends on the order: in r²SCAN+U+rVV10 and on the same k-points, another state, with opposed spins and no net moment, has a gap that is 0.10 eV wider. The list leaves out further states, from −0.1 up.", "The electrons with a U may settle in several states, and this is the lowest that a search found in this cell."]}}